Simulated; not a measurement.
{"formula": "Sr3Ga2SbO9", "space_group": "P-3m1", "property": "Mössbauer parameters", "of": {"nucleus": "121Sb"}, "method": {"name": "r²SCAN", "program": "dft", "known_error": "In our tests its isomer shifts missed 16 measured ones by 0.5 mm/s on average, and its quadrupole couplings missed 83 measured ones of various elements, three of them Sb's, by 10% in the median."}, "notes": ["The parameters are for atoms at rest. Velocities are for the γ ray of 37.13 keV. The coupling is eQVzz, for the ground level's tabulated quadrupole moment Q of −543 mb (Stone, IAEA, INDC(NDS)-0833, 2021).", "The hyperfine field rests on the calculated magnetic order, leaves out its orbital and dipolar parts, and isn't given as a value. At Sb in Pd₂MnSb it was 15% too large (Phys. Rev. C 13, OSTI 7362589).", "The isomer shift is against InSb, from the density at the nucleus by a straight line that is fitted to the measured shifts of 16 sites. In our tests that line put InSb itself at +0.47 mm/s, and not at zero. How well it ranks similar crystals hasn't been tested.", "Spin–orbit coupling is left out, which can move the gradients at and beside Sb. In our tests it moved some heavy elements' by next to nothing, and Bi's in Bi₂Se₃ by over half.", "The gradients are those of the magnetic state, whose order, uneven filling of the orbitals or slight distortion can give a site a gradient or an asymmetry that the structure's symmetry forbids.", "The remaining notes are on the crystal's structure and ground state.", "r²SCAN can give a metal moments that are too large, or that the real one lacks, and can choose the wrong order."], "caution": "The crystal's structure or ground state is in some doubt; see the notes after the results.", "values": {"sites": {"Sb": {"isomer_shift_mm_per_s": 8.92, "quadrupole_coupling_mm_per_s": 0.13, "Vzz_1e21_V_per_m2": -0.3, "asymmetry": 0, "Vzz_axis": "along c", "contact_hyperfine_field_T": null}}}, "structure": {"cell": {"a": 5.54, "c": 6.849}, "sites": [["Sr", "1a", 0, 0, 0], ["Sr", "2d", "1/3", "2/3", 0.3247], ["Ga", "2d", "1/3", "2/3", 0.8352], ["Sb", "1b", 0, 0, 0.5], ["O", "3e", 0.5, 0, 0], ["O", "6i", 0.1665, 0.8335, 0.6665]], "relaxed_in": "r²SCAN", "starting_structure": "a calculated one from the Alexandria database"}, "ground_state": {"method": "r²SCAN", "program": "dft", "energy_above_hull_meV_per_atom": 59, "magnetic_order": "antiferromagnetic", "kind_of_order_is_decided_in_this_method": false}, "notes_on_the_results": {"notes": ["At Sb the calculation gives a contact hyperfine field of zero.", "By Löwdin's projections, Sb's valence shell holds 0.88 s and 1.78 p electrons, of which the p orbital along the axis of Vzz holds 0.59 electrons, and the two across it 0.60 each on average. These counts move charge from anions to cations, so they compare only between sites with like neighbours, and to about 0.03 electron. In our tests an imbalance of under 0.2 electron followed the gradient poorly. In a few test crystals an s electron was worth about −19 mm/s of shift, and a p electron +1.", "The remaining notes are on the crystal's structure and ground state.", "The magnetic order is undecided, since the lowest states are too close to rank with confidence.", "The ground state's Fermi level lies about 0.2 eV below a gap of about 2.4 eV, with 2 holes between them for every 30 atoms. The crystal's carriers and moments are those of holes in its anions' p bands. A functional without exact exchange spreads such holes too far, and so can a hybrid on the same symmetric structure. A real crystal would probably trap them, on single anions or in bonds between two, and not be a magnetic metal."]}, "run_times": {"this_property": ["r²SCAN single point with electric field gradients, 2 runs (30 atoms, spin-polarised): 19 s (144 k-points) and 47 s (400 k-points) on 16 vCPUs (Intel Xeon).", "r²SCAN single point (30 atoms, 243 k-points, spin-polarised): 16 s on 16 vCPUs (AMD EPYC).", "Together these used 22 vCPU-minutes."]}}